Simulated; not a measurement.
{"material": "amorphous SiO₂/largely crystalline HfO₂ with an oxide layer of 50% Ga and 50% Y", "family": "dipole layers between amorphous silica and largely crystalline hafnia", "design": {"dopant": "Ga", "codopant": "Y", "share": 50}, "added_cations_1e14_per_cm2": {"Ga": 3.63, "Y": 3.63}, "method": "Learned potentials made this structure. NEP89 quenched the two films, and PET-MAD relaxed them, and then, with every mass set to 25 u, melted the middle of the stack at 5000 K, held it at 3200 K for 4.5 ps, cooled it to 1400 K in 9 ps and then to 100 K, and relaxed it. r²SCAN at 500 eV (PAW, Γ point, dipole correction) then relaxed it for up to 12 steps, towards 0.12 eV/Å. Atoms tagged 0 stayed where the potentials put them, and those tagged 2 moved as one body. The undoped stacks' and crystalline oxides' values were calculated beforehand in the DFT code, with the same PAW files. A threshold shift is the vacuum step of a blank, which is the same stack with a layer of HfO₂, less this stack's.", "check_against_measurements": "This method missed its check: for six elements, differences between mean shifts were 0.32 V off, where 0.25 was allowed and predicting no change gives 0.44. That supports a large change's direction, and not its size. The other quantities are unchecked. No measured shift was compared for Ga. Measured with Y alone, in other stacks: −0.14 V for 0.1 nm of its oxide, and −0.22 V for 0.7 nm (Zheng et al., IEEE Transactions on Electron Devices, 2022).", "limits": "There is no silicon channel, gate metal or fixed charge, and the layer was put at the interface by hand. The potentials have no explicit long-range electrostatics. PET-MAD's energies favour large dipoles more than r²SCAN's do, so it probably exaggerates differences between layers. The slab's free faces can set its gap. The melt's height is fixed by an assumed volume for each oxide, which the added thickness mostly repeats.", "note": "This is one small glass. Its step scatters from glass to glass by 0.6 to 1.2 V, depending on the layer, so only the mean of many is a prediction. A state's shares are as the DFT code divides it among the atoms, and another division would give other shares.", "zero_of_the_shifts": "The blank only adds HfO₂ to HfO₂, which should shift nothing, yet its vacuum step lies 0.26 ± 0.05 V from that of the stack with no layer, for an unknown cause. So the zero of these shifts is unsure by about that much, and those from the blank were mostly more negative than the measured ones. This layer's mean shift is negative from the blank and positive from the stack with no layer, so the calculation doesn't show which way it moves a threshold.", "threshold_shift_of_all_cells_V": {"mean": -0.249, "standard_error": 0.071, "cells": 126, "mean_from_the_stack_with_no_layer": 0.009}, "r2SCAN": {"vacuum_step_hafnia_less_silica_eV": -2.146, "slab_gap_eV": 3.359, "highest_filled_state_shares": {"O": 0.96, "Si": 0.02, "Hf": 0.0, "Ga": 0.0, "Y": 0.01}, "lowest_empty_state_shares": {"O": 0.39, "Si": 0.0, "Hf": 0.61, "Ga": 0.0, "Y": 0.0}, "threshold_shift_V": 0.292, "largest_force_left_eV_per_angstrom": 0.035, "dopants": {"Ga": {"effective_coordination_number": 4.16, "oxygen_bond_angstrom": 1.88, "share_of_its_oxygens_on_Si": 0.53, "share_of_its_oxygens_on_Hf": 0.53}, "Y": {"effective_coordination_number": 5.23, "oxygen_bond_angstrom": 2.257, "share_of_its_oxygens_on_Si": 0.57, "share_of_its_oxygens_on_Hf": 0.67}}, "Si_O_Si_bridges": 39, "oxygens_on_one_Si": 20, "O_O_bonds": 0}, "structure_from_the_learned_potentials": {"cell_angstrom": [10.5, 10.5, 29.0], "elements": "O O O O O O O O O O Si O O Si O Si O Si Si Si O O Si O Si Si O O O O O O O O O Si Si Si Si O O O O Si Si Si Si O O O O O O Si O Si Si Si O Si Si O O O Si O O O O O O O Hf O O Hf O O O Hf Hf O Hf O Hf Hf Hf Hf O Hf O O Hf O O O Hf Hf Hf O O O O O O O O O O O O Hf Hf O Hf Hf O O O Hf O O Hf O O O O O Hf O O O O O O Hf O O Hf O O O O Hf Ga O Y O Ga O Ga Ga O O O Y O O O O Y O Y O", "tags": "00000010100110011001011100111000000101111111001101010010101110101011111111121122221111221121212211222221111222121122121111112121212212212211222211111111111111111111", "positions_angstrom": [[5.554, 1.892, 6.402], [6.562, 4.452, 5.894], [10.26, 9.547, 7.84], [0.335, 1.472, 8.958], [4.855, 10.169, 7.767], [3.696, 0.195, 5.426], [5.876, 5.3, 12.985], [0.95, 10.071, 5.513], [1.484, 7.875, 12.223], [6.982, 8.707, 7.868], [5.445, 3.518, 6.696], [3.407, 9.476, 17.486], [4.392, 0.745, 11.714], [2.313, 3.588, 6.33], [0.058, 5.784, 8.105], [3.59, 7.361, 9.917], [1.234, 4.929, 12.844], [0.138, 5.9, 6.491], [1.889, 1.726, 8.562], [3.9, 9.288, 15.863], [4.656, 7.613, 8.672], [10.32, 6.381, 10.62], [4.975, 2.872, 17.828], [8.787, 0.604, 9.667], [2.177, 0.62, 5.886], [10.296, 10.442, 9.168], [6.352, 1.412, 10.016], [10.498, 8.916, 14.011], [6.603, 5.515, 10.46], [8.821, 9.131, 5.809], [3.919, 3.954, 6.238], [5.776, 3.847, 8.286], [0.394, 7.495, 6.141], [2.238, 0.575, 7.494], [6.264, 9.827, 5.626], [5.772, 0.275, 11.01], [7.304, 8.705, 6.254], [2.96, 1.344, 11.429], [0.842, 5.723, 9.57], [3.599, 1.77, 17.888], [7.998, 2.243, 11.8], [6.823, 7.59, 12.289], [2.965, 8.838, 10.339], [1.295, 3.646, 11.788], [7.601, 5.665, 6.336], [6.919, 4.729, 9.09], [7.7, 1.025, 13.093], [2.67, 8.807, 14.896], [7.612, 5.646, 7.959], [2.317, 6.464, 9.426], [9.173, 5.46, 5.89], [7.523, 0.086, 14.615], [2.057, 3.175, 7.877], [10.387, 9.056, 6.297], [0.398, 9.529, 10.34], [5.102, 0.3, 6.282], [5.921, 6.385, 11.752], [5.566, 8.991, 8.632], [1.207, 4.255, 10.273], [1.071, 8.356, 15.041], [7.905, 1.933, 10.173], [7.103, 7.134, 5.799], [4.748, 0.086, 15.437], [1.957, 2.213, 5.464], [1.67, 9.122, 11.269], [1.336, 4.87, 5.98], [5.695, 9.411, 10.167], [9.109, 0.192, 12.727], [2.688, 2.795, 12.076], [7.964, 3.443, 9.507], [2.812, 1.485, 9.839], [6.687, 0.01, 12.292], [6.339, 1.375, 15.683], [6.333, 3.697, 18.562], [9.358, 4.442, 17.408], [1.402, 7.153, 22.042], [8.454, 7.686, 15.906], [7.476, 5.188, 15.192], [8.402, 5.787, 23.518], [10.152, 4.488, 23.146], [4.905, 1.904, 22.045], [4.905, 5.784, 23.514], [10.058, 5.491, 19.35], [8.458, 4.28, 19.749], [10.013, 2.576, 15.839], [8.368, 8.011, 17.867], [6.65, 9.736, 23.144], [6.655, 4.491, 23.145], [1.237, 3.799, 16.015], [6.466, 0.371, 19.434], [6.651, 8.264, 21.752], [1.31, 4.504, 19.332], [1.402, 1.902, 22.046], [1.301, 6.928, 19.947], [1.401, 8.593, 23.567], [8.4, 0.535, 23.521], [4.982, 8.059, 18.209], [10.319, 0.59, 19.35], [10.15, 9.738, 23.145], [3.153, 3.014, 21.76], [10.153, 3.014, 21.758], [8.399, 8.594, 23.564], [4.906, 3.344, 23.571], [5.989, 1.382, 17.787], [4.91, 7.977, 16.124], [4.932, 6.631, 19.868], [3.916, 4.149, 18.446], [4.899, 0.535, 23.516], [10.152, 8.264, 21.755], [3.152, 8.265, 21.754], [7.044, 2.337, 13.97], [8.402, 7.152, 22.039], [3.011, 5.63, 19.49], [8.341, 1.473, 19.644], [4.901, 7.152, 22.04], [3.154, 4.488, 23.147], [1.561, 1.706, 19.91], [1.403, 5.783, 23.515], [8.352, 6.879, 19.787], [6.757, 5.479, 19.488], [3.06, 7.021, 18.07], [9.603, 4.022, 14.541], [1.346, 8.204, 18.215], [6.573, 6.647, 17.858], [8.403, 3.345, 23.571], [6.788, 9.254, 18.205], [10.15, 5.735, 21.559], [9.555, 9.398, 18.678], [8.402, 1.901, 22.046], [4.919, 1.619, 20.019], [1.402, 3.342, 23.574], [3.145, 0.486, 21.56], [0.051, 1.766, 17.748], [3.152, 5.737, 21.56], [10.148, 0.486, 21.561], [3.272, 0.397, 19.372], [4.902, 8.592, 23.568], [6.65, 0.486, 21.56], [9.284, 5.776, 15.629], [1.527, 9.777, 19.4], [1.399, 0.534, 23.519], [6.654, 5.736, 21.557], [6.655, 3.015, 21.757], [3.151, 9.739, 23.145], [0.212, 6.554, 12.398], [0.746, 8.909, 16.525], [5.371, 5.655, 15.285], [5.252, 3.193, 16.226], [1.773, 5.026, 14.718], [8.125, 2.134, 16.611], [8.154, 3.062, 18.243], [0.231, 0.939, 12.995], [4.796, 9.54, 19.668], [9.202, 6.391, 13.425], [1.869, 0.172, 12.039], [1.871, 3.011, 17.917], [4.42, 6.733, 11.158], [10.187, 6.847, 17.846], [3.474, 5.3, 14.808], [0.838, 6.658, 15.118], [8.311, 8.63, 13.673], [0.37, 1.28, 14.737], [7.872, 4.292, 13.142], [0.171, 2.54, 12.052]]}, "structure_after_r2SCAN": {"cell_angstrom": [10.5, 10.5, 29.0], "elements": "O O O O O O O O O O Si O O Si O Si O Si Si Si O O Si O Si Si O O O O O O O O O Si Si Si Si O O O O Si Si Si Si O O O O O O Si O Si Si Si O Si Si O O O Si O O O O O O O Hf O O Hf O O O Hf Hf O Hf O Hf Hf Hf Hf O Hf O O Hf O O O Hf Hf Hf O O O O O O O O O O O O Hf Hf O Hf Hf O O O Hf O O Hf O O O O O Hf O O O O O O Hf O O Hf O O O O Hf Ga O Y O Ga O Ga Ga O O O Y O O O O Y O Y O", "tags": "00000010100110011001011100111000000101111111001101010010101110101011111111121122221111221121212211222221111222121122121111112121212212212211222211111111111111111111", "positions_angstrom": [[5.554, 1.892, 6.402], [6.562, 4.452, 5.894], [10.26, 9.547, 7.84], [0.335, 1.472, 8.958], [4.855, 10.169, 7.767], [3.696, 0.195, 5.426], [5.828, 5.365, 12.946], [0.95, 10.071, 5.513], [1.64, 7.877, 12.139], [6.982, 8.707, 7.868], [5.445, 3.518, 6.696], [3.573, 9.686, 17.19], [4.476, 0.792, 11.674], [2.313, 3.588, 6.33], [0.058, 5.784, 8.105], [3.568, 7.362, 9.868], [1.353, 4.942, 12.745], [0.138, 5.9, 6.491], [1.889, 1.726, 8.562], [4.049, 9.482, 15.573], [4.656, 7.613, 8.672], [10.358, 6.388, 10.587], [5.07, 3.028, 17.584], [8.776, 0.591, 9.593], [2.177, 0.62, 5.886], [10.296, 10.442, 9.168], [6.385, 1.45, 9.943], [10.719, 9.266, 13.704], [6.627, 5.486, 10.491], [8.821, 9.131, 5.809], [3.919, 3.954, 6.238], [5.776, 3.847, 8.286], [0.394, 7.495, 6.141], [2.238, 0.575, 7.494], [6.264, 9.827, 5.626], [5.828, 0.314, 10.946], [7.304, 8.705, 6.254], [3.038, 1.374, 11.39], [0.856, 5.69, 9.543], [3.694, 1.945, 17.587], [8.091, 2.324, 11.66], [6.806, 7.633, 12.228], [2.975, 8.864, 10.206], [1.36, 3.597, 11.747], [7.601, 5.665, 6.336], [6.919, 4.729, 9.09], [7.808, 1.144, 12.937], [2.857, 9.002, 14.567], [7.612, 5.646, 7.959], [2.332, 6.422, 9.395], [9.173, 5.46, 5.89], [7.674, 0.25, 14.486], [2.057, 3.175, 7.877], [10.387, 9.056, 6.297], [0.411, 9.549, 10.354], [5.102, 0.3, 6.282], [5.888, 6.432, 11.709], [5.566, 8.991, 8.632], [1.189, 4.218, 10.242], [1.27, 8.545, 14.69], [7.945, 1.954, 10.061], [7.103, 7.134, 5.799], [4.866, 0.286, 15.136], [1.957, 2.213, 5.464], [1.742, 9.157, 11.202], [1.336, 4.87, 5.98], [5.727, 9.424, 10.158], [9.169, 0.28, 12.552], [2.817, 2.845, 12.012], [8.002, 3.467, 9.414], [2.85, 1.486, 9.807], [6.783, 0.074, 12.206], [6.438, 1.541, 15.46], [6.429, 3.83, 18.336], [9.397, 4.617, 17.194], [1.507, 7.284, 21.739], [8.574, 7.87, 15.624], [7.59, 5.362, 14.988], [8.506, 5.918, 23.214], [10.257, 4.618, 22.843], [5.009, 2.034, 21.742], [5.009, 5.915, 23.211], [10.145, 5.618, 19.037], [8.553, 4.424, 19.532], [10.046, 2.739, 15.595], [8.472, 8.164, 17.572], [6.755, 9.867, 22.841], [6.759, 4.622, 22.842], [1.184, 4.062, 15.807], [6.57, 0.519, 19.154], [6.755, 8.395, 21.449], [1.414, 4.669, 19.02], [1.506, 2.033, 21.743], [1.379, 7.077, 19.65], [1.505, 8.724, 23.264], [8.505, 0.665, 23.218], [5.075, 8.238, 17.928], [10.444, 0.735, 19.059], [10.255, 9.869, 22.842], [3.258, 3.144, 21.457], [10.257, 3.145, 21.455], [8.504, 8.724, 23.261], [5.01, 3.475, 23.268], [6.062, 1.52, 17.534], [5.057, 8.183, 15.853], [5.042, 6.788, 19.577], [4.02, 4.31, 18.197], [5.003, 0.665, 23.214], [10.257, 8.394, 21.452], [3.257, 8.396, 21.452], [7.112, 2.478, 13.765], [8.506, 7.283, 21.736], [3.106, 5.805, 19.182], [8.447, 1.599, 19.385], [5.006, 7.283, 21.737], [3.258, 4.618, 22.844], [1.676, 1.857, 19.609], [1.507, 5.914, 23.212], [8.456, 7.024, 19.473], [6.854, 5.636, 19.187], [3.153, 7.23, 17.804], [9.619, 4.139, 14.261], [1.376, 8.356, 17.929], [6.648, 6.79, 17.545], [8.508, 3.476, 23.268], [6.923, 9.406, 17.96], [10.254, 5.866, 21.256], [9.746, 9.511, 18.336], [8.507, 2.032, 21.743], [5.012, 1.779, 19.721], [1.506, 3.472, 23.271], [3.249, 0.617, 21.257], [0.11, 1.973, 17.524], [3.257, 5.868, 21.257], [10.252, 0.616, 21.258], [3.382, 0.548, 19.05], [5.006, 8.723, 23.265], [6.754, 0.617, 21.257], [9.395, 5.938, 15.347], [1.642, 9.942, 19.088], [1.504, 0.664, 23.216], [6.758, 5.867, 21.254], [6.759, 3.146, 21.454], [3.255, 9.87, 22.842], [0.351, 6.582, 12.321], [0.943, 9.028, 16.192], [5.502, 5.806, 15.187], [5.378, 3.375, 15.999], [1.916, 5.19, 14.537], [8.201, 2.285, 16.414], [8.261, 3.213, 18.028], [0.352, 0.756, 13.025], [4.9, 9.697, 19.392], [9.276, 6.575, 13.257], [2.002, 0.163, 11.983], [1.96, 3.173, 17.614], [4.396, 6.762, 11.129], [10.283, 6.97, 17.506], [3.53, 5.519, 15.019], [0.961, 6.876, 14.699], [8.34, 8.765, 13.43], [0.517, 1.39, 14.694], [7.877, 4.421, 12.921], [0.33, 2.43, 12.061]]}, "run_times": ["melt and quench of 2 cells with the learned potential PET-MAD, 64 runs (164 atoms): 1,965 to 5,488 s each on 4 vCPUs (AMD EPYC, Intel Xeon).", "r²SCAN relaxation, 127 runs (164 atoms): 103 to 983 s each on 16 vCPUs (AMD EPYC, Intel Xeon).", "HSE06 single point, 4 runs (164 atoms): 441 to 606 s each on 16 vCPUs (AMD EPYC)."]}